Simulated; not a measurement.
{"material": "amorphous Si₅₀C₃₆N₁₄ at 2.302 g/cm³", "nominal_atomic_percent": {"C": 36.0, "N": 14.0, "Si": 50.0}, "how_its_cells_were_made": "Learned potentials (NEPs) cooled 6 melts of about 100 atoms (starting temperature 3300 to 4000 K) at 29 to 560 K/ps, at the stated density. Of several coolings of each, the amorphous one of lowest energy was annealed by the learned potential PET-MAD. The amorphous ones were 6 from the NEP fitted to PBEsol. VASP, in r²SCAN+rVV10 without spin, then relaxed each glass's atoms at 0 K. Springs hindered gas molecules from forming while it was hot. The density is an input. So fast a quench leaves far more dangling bonds than a real film has, and the composition may really crystallise or unmix.", "cells": 5, "density": {"method": "It's an input.", "g_per_cm3": 2.3}, "pressure": {"method": "The static pressure at that density, in r²SCAN+rVV10 by our DFT code.", "known_error": "It was within 1.5 GPa of VASP's in 19 films. It depends on the quench, and isn't a prediction of a deposited film's stress.", "gpa": -9.3}, "thermal_conductivity": {"method": "Calculated by the harmonic theory of Allen and Feldman, in r²SCAN+rVV10 without spin, by our plane-wave PAW DFT code. That relaxed each cell's atoms again at its volume, to 0.003 eV/Å, and found its force constants by perturbation theory, at 500 eV and the k-point (¼, ¼, ¼). They were interpolated to 4×4×4 wavevectors, with the long-ranged forces of the Born charges. Those forces are left out in cells 1, 2 and 3, where the filled and empty levels at that k-point, which may be a defect's, lie within 0.5 eV, and the levels there are smeared by 0.05 eV. A mode's diffusivity sums its couplings to the others by the heat flux, and we gave that sum's delta function a Gaussian's standard deviation of 1.6 meV, which is four spacings of the lower half of the modes. The modes have Bose–Einstein statistics, and the structure is frozen at every temperature. Anharmonicity, the long free paths of sound waves, any electrons' heat and a film's interfaces are left out.", "known_error": "It failed its check, and can read far too low. For 17 films of silicon nitride, silicon and carbon at room temperature, it gave a median 0.7 of the measured value, and 0.4 to 1.0 for eight in ten. It told them apart no better than one constant does. Hydrogenated silicon came out at a third of the measured value, and a bulk diamond-like carbon at under a tenth. Three carbon films read 0.8 to 1.5 at room temperature, and 0.4 to 0.9 at 100 K.", "numerical_tests": "In tests on ten networks' cells, more k-points moved the value at 300 K by 1% or less, and the Born charges' forces by up to 3%. Twice the atoms raised silicon's by 11%. VASP's force constants, with our own sum, agreed within about 1% in one cell.", "cautions": ["Some of these results are doubtful; see the notes after them."], "at_300_k_w_per_m_k": 0.959, "its_standard_error_over_the_cells": 0.04, "by_cell_at_300_k_w_per_m_k": {"1": 0.939, "2": 0.929, "3": 0.882, "4": 0.955, "5": 1.09}, "thermal_diffusivity_at_300_k_mm2_per_s": 0.546, "by_temperature_w_per_m_k": {"100 K": 0.407, "150 K": 0.626, "200 K": 0.78, "250 K": 0.886, "300 K": 0.959, "400 K": 1.05, "500 K": 1.1, "600 K": 1.13}, "notes_on_the_results": {"cautions": ["In every cell, halving or doubling the Gaussian changes the value at 100 K by 17 to 22%."]}}, "minimum_thermal_conductivity": {"method": "Cahill and Pohl's formula, for comparison, with the speeds of sound from Voigt's averages of VASP's r²SCAN+rVV10 elastic constants. For those a learned potential proposed how the ions follow a strain.", "known_error": "For 17 films, the value at 300 K was a median 0.75 of the measured one, and 0.55 to 1.5 for eight in ten. It told them apart no better than one constant does.", "longitudinal_and_transverse_speeds_km_per_s": [8.82, 5.7], "at_300_k_w_per_m_k": 1.4, "at_high_temperature_w_per_m_k": 1.9}, "thermodynamics": {"method": "Our harmonic sums over the same r²SCAN+rVV10 modes of our DFT code, at constant volume.", "known_error": "They weren't checked against measurements. They leave out anharmonicity, expansion, the glass transition and the configurational entropy.", "heat_capacity_j_per_g_k": {"100 K": 0.191, "150 K": 0.367, "200 K": 0.526, "250 K": 0.658, "300 K": 0.764, "400 K": 0.913, "500 K": 1.0, "600 K": 1.06}, "vibrational_entropy_at_300_k_j_per_k_and_mole_of_atoms": 11.9, "zero_point_energy_mev_per_atom": 95.6}, "vibrations": {"method": "Our sums over the same harmonic r²SCAN+rVV10 modes and Allen–Feldman diffusivities of our DFT code, with the cells pooled. A participation ratio is 1 where all atoms share a mode's energy equally.", "known_error": "They weren't checked against measurements. In four cells of various glasses, VASP's wavenumbers agreed within about 5 cm⁻¹ (root mean square). So small a cell describes the lowest band poorly, and overstates a localised mode's participation ratio.", "columns": ["per cent of the modes", "their mean diffusivity in mm²/s", "per cent of the conductivity at 300 K", "their mean participation ratio at Γ", "per cent of the infrared intensity at Γ, by the Born charges of cells 4 and 5"], "by_wavenumber_per_cm": {"0 to 100": [1.0, 3.409, 10.0, 0.05, 0.0], "100 to 200": [7.9, 1.027, 22.8, 0.35, 0.5], "200 to 300": [14.7, 0.673, 25.9, 0.44, 1.5], "300 to 400": [16.0, 0.55, 20.7, 0.44, 2.4], "400 to 500": [12.2, 0.431, 10.7, 0.41, 3.8], "500 to 600": [11.8, 0.258, 5.2, 0.34, 9.6], "600 to 700": [11.2, 0.142, 2.2, 0.22, 22.0], "700 to 800": [9.8, 0.134, 1.5, 0.17, 22.6], "800 to 900": [7.9, 0.112, 0.8, 0.12, 19.6], "900 to 1000": [4.5, 0.079, 0.2, 0.07, 9.4], "1000 to 1100": [2.3, 0.039, 0.0, 0.04, 6.3], "1100 to 1200": [0.5, 0.037, 0.0, 0.02, 2.2], "1300 to 1400": [0.1, 0.0, 0.0, 0.02, 0.0], "1400 to 1500": [0.1, 0.0, 0.0, 0.02, 0.0], "2200 to 2300": [0.1, 0.0, 0.0, 0.02, 0.0]}}, "notes_on_the_results": {"remarks": ["At this density 1 of the 6 melts ended with a large hole, or with no network that runs through the cell in all three directions, and is left out.", "The cells that count have small voids, as 4% of their volume lies over 2.5 Å from any atom."]}, "run_times": ["r²SCAN+rVV10 relaxation, perturbation theory and Allen–Feldman sums in our DFT code, 3 runs (100 atoms): 508 to 578 s each on 16 vCPUs (AMD EPYC).", "r²SCAN+rVV10 relaxation, perturbation theory with a field and Allen–Feldman sums in our DFT code, 2 runs (100 atoms): 710 to 758 s each on 16 vCPUs (AMD EPYC, Intel Xeon)."]}